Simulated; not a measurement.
{"formula": "FeNi2Cu", "space_group": "Pmmm", "property": "relaxed structure and formation energy", "method": {"name": "r²SCAN", "program": "dft", "known_error": "On magnetic metals in our tests, it missed measured formation enthalpies by 0.08 eV per atom and volumes by 2% on average. Its competing phases and elements may have used any of our builds. Put on one zero, their energies agreed within 0.13 meV per atom in nine of ten, but about one magnetic run in fifty ended in another state."}, "notes": ["A learned potential took the relaxation's first steps, and DFT finished it. No distortion of lower symmetry was looked for, except any that an order of spins or orbitals brings, so the crystal may be unstable against one.", "The hull is built from a list of measured and predicted phases of these elements, in the same method. Most of those were relaxed by a learned potential and then loosely by DFT, which in a few left the potential's cell as it was.", "In our tests the cohesive energies of 22 transition metals missed by 0.4 eV per atom on average, and a compound carries its elements' errors in proportion.", "The states at the Fermi level are averaged over about 0.1 eV.", "The formation energy is relative to ferromagnetic bcc Fe, ferromagnetic fcc Ni and fcc Cu.", "Our list of phases has no other structure of this formula, so none was compared.", "r²SCAN puts the magnetic metals Cr, Fe and Co too low in energy beside many of their compounds, so one that has been made can seem unstable, most of all where that element is among its competing phases. In our tests, the formation energies of CoSb, Co₂P, Zr₂Co, HfCo₂, FeGe, FeSi and Cr₃Si lay about 0.1 to 0.2 eV per atom above measured ones, but those of Pt's alloys with Cr or Fe (CrPt₃, FePt, FePt₃ and Fe₃Pt) lay about as far below.", "r²SCAN can give a metal moments that are too large, or that the real one lacks, and can choose the wrong order."], "structure": {"cell": {"a": 2.549, "b": 3.383, "c": 5.138}, "sites": [["Fe", "1a", 0, 0, 0], ["Ni", "2t", 0.5, 0.5, 0.2499], ["Cu", "1c", 0, 0, 0.5]], "relaxed_in": "r²SCAN", "before_relaxation": {"source": "a calculated one from the Alexandria database", "space_group": "Pmmm", "cell": {"a": 2.534, "b": 3.493, "c": 5.112}, "sites": [["Fe", "1a", 0, 0, 0], ["Ni", "2t", 0.5, 0.5, 0.2486], ["Cu", "1c", 0, 0, 0.5]]}}, "values": {"formation_energy_eV_per_atom": -0.04, "energy_above_hull_meV_per_atom": 51, "cohesive_energy_eV_per_atom": 4.51, "band_gap_eV": 0.0, "states_at_fermi_level_per_eV_per_atom": 0.52, "unenhanced_sommerfeld_coefficient_mJ_per_K2_per_mol_of_atoms": 1.23, "density_g_per_cm3": 8.87, "volume_Å3_per_atom": 11.08, "magnetic_order": "ferromagnetic", "kind_of_order_is_decided_in_this_method": true, "net_moment_μB_per_formula_unit": 4.25, "dimensions_of_bonding": 3, "is_polar": false, "nearest_neighbours_Å": {"Fe–Ni": 2.48, "Ni–Cu": 2.48}, "neighbours": {"Fe": "8 Ni at 2.48 Å, 2 Fe at 2.55 Å and 2 Cu at 2.57 Å [cuboctahedron]", "Ni": "4 Fe at 2.48 Å, 4 Cu at 2.48 Å and 4 Ni (2 at 2.55 and 2 at 2.57 Å) [cuboctahedron]", "Cu": "8 Ni at 2.48 Å, 2 Cu at 2.55 Å and 2 Fe at 2.57 Å [cuboctahedron]"}, "lowest_mixture_of_other_formulas": [{"formula": "FeNi3", "space_group": "Pm-3m", "share_of_atoms": 0.5, "formation_energy_eV_per_atom": -0.13, "structure_is_from": "the Materials Project"}, {"formula": "FeNi", "space_group": "P4/mmm", "share_of_atoms": 0.25, "formation_energy_eV_per_atom": -0.105, "structure_is_from": "the Materials Project"}, {"formula": "Cu", "share_of_atoms": 0.25}], "energy_above_that_mixture_meV_per_atom": 51}, "run_times": {"relaxation_and_ground_state": ["The learned potential PET-OMat, first guess at the structure, which DFT may not use (4 atoms): 9 s on 4 vCPUs (AMD EPYC).", "r²SCAN single point, 16 runs: from 7 s (4 atoms, 700 k-points, light settings) to 20 s (8 atoms, 352 k-points, spin-polarised, light settings) on 4 vCPUs (AMD EPYC), summing to 3.7 min.", "r²SCAN single point, 5 runs (spin-polarised): from 9 s (16 atoms, 192 k-points, light settings) to 39 s (16 atoms, 520 k-points) on 16 vCPUs (AMD EPYC), summing to 94 s.", "r²SCAN relaxation, 6 runs (spin-polarised): from 12 s (4 atoms, 864 k-points, 7 steps) to 55 s (16 atoms, 216 k-points, 10 steps) on 16 vCPUs, summing to 2.7 min.", "r²SCAN single point with band energies (4 atoms, 4,536 k-points, bands at 735 k-points, spin-polarised): 18 s on 16 vCPUs (AMD EPYC).", "Together these used 89 vCPU-minutes."]}}